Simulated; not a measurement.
{"series": "on α-cristobalite SiO₂(101) with 4.9 single silanols per nm²: SiMeL₃ binds at O–H and loses L as HL, helped by one H₂O from the gas, which passes the proton on", "what_changes": "the ligand L", "about": "These values are gathered from the members' own records, and the series may have further members that aren't given here. A pair of members is compared in the methods that have both. The methods disagree on it if two put it in opposite orders, each by more than any stated margin, and it's otherwise too close to tell if one is within that margin. Signs are counted likewise. A percentage is null where the mean size is within the margin. Agreement between methods doesn't show that they're right.", "quantities": [{"quantity": "the adsorption energy, in eV", "methods_and_checks": ["Plane-wave PAW DFT on slabs in VASP 6.6.1, with no zero-point terms. A learned potential proposed the structures, r²SCAN+rVV10 converged them, and any other method is a single point on those. This sort of step missed our check against measurements. Against 4 measured apparent activation energies, of silanes with silica's OH and of water with Al–CH₃, with zero-point terms added, r²SCAN+rVV10 was off by 0.27 eV on average (31% of their mean size), and too low in 2. On the same structures the error was 0.26 eV (30%) in HSE06-D3(BJ), 0.28 eV (33%) in rev-vdW-DF2, 0.48 eV (56%) in RPBE. Of 5 differences over 0.3 eV between those cases, r²SCAN+rVV10 had the right sign in 3, and was off by 0.45 eV (55%) on average. One reference was measured in supercritical CO₂, and one is our slope through two measured rates. No barrier of a metal precursor, or on a nitride, was checked. As a rough test of energies, one molecule's ligand exchanges in r²SCAN+rVV10 released this share of a whole cycle's measured heat, which includes the film's condensation: 72% for Al₂O₃. These checks, and any counts of repeated searches, are from calculations in our DFT code, another code. On our DFT code's structures for 81 cases, VASP's barriers and energies differed from that code's by a mean 0.016 eV in r²SCAN+rVV10 (1.4% of their mean size), by 0.009 eV or less in HSE06-D3(BJ) and RPBE (under 1%), and by 0.031 eV in rev-vdW-DF2 (3%). In the 38 quickest of 64 cases that were repeated whole, r²SCAN+rVV10's values differed by a median 0.013 eV (1%). But three of those searches ended with another path or site, and had values up to fourfold, or 1.5 eV, apart. RPBE has no dispersion term, so can put a state that dispersion binds, as it does a large adsorbed molecule, far too high. The methods' agreement is therefore also counted without it. A value “on a cluster” is a hybrid's on the slab, corrected to the named method on a cluster that is cut from it, and so isn't independent of that hybrid's."], "members": [{"member": "Cl", "note": "Its own record lists a doubt.", "r²SCAN+rVV10": -1.28, "CCSD(T) on a cluster": -1.27, "HSE06-D3(BJ)": -1.31, "rev-vdW-DF2": -1.19, "RPBE": -0.24, "ωB97M-V on a cluster": -1.28}, {"member": "OMe", "r²SCAN+rVV10": -1.86, "CCSD(T) on a cluster": -1.82, "HSE06-D3(BJ)": -1.84, "rev-vdW-DF2": -1.72, "RPBE": -0.3, "ωB97M-V on a cluster": -1.83}], "agreement": {"margin": 0.03, "all methods but CCSD(T) on a cluster and RPBE and ωB97M-V on a cluster": {"on_each_member's_sign": {"agree": 2, "disagree": 0}, "on_each_pair's_order": {"agree": 1, "disagree": 0}}, "all methods": {"on_each_member's_sign": {"agree": 2, "disagree": 0}, "on_each_pair's_order": {"agree": 1, "disagree": 0}}, "HSE06-D3(BJ) against r²SCAN+rVV10": {"on_each_member's_sign": {"agree": 2, "disagree": 0}, "on_each_pair's_order": {"agree": 1, "disagree": 0}, "mean_difference": -0.005, "mean_absolute_difference_as_percent_of_the_mean_size": 1.6, "mean_absolute_difference_in_changes_between_members_as_percent_of_their_mean_size": 8.6}, "rev-vdW-DF2 against r²SCAN+rVV10": {"on_each_member's_sign": {"agree": 2, "disagree": 0}, "on_each_pair's_order": {"agree": 1, "disagree": 0}, "mean_difference": 0.115, "mean_absolute_difference_as_percent_of_the_mean_size": 7.3, "mean_absolute_difference_in_changes_between_members_as_percent_of_their_mean_size": 8.6}, "CCSD(T) on a cluster against r²SCAN+rVV10": {"on_each_member's_sign": {"agree": 2, "disagree": 0}, "on_each_pair's_order": {"agree": 1, "disagree": 0}, "mean_difference": 0.025, "mean_absolute_difference_as_percent_of_the_mean_size": 1.6, "mean_absolute_difference_in_changes_between_members_as_percent_of_their_mean_size": 5.2}, "RPBE against r²SCAN+rVV10": {"on_each_member's_sign": {"agree": 2, "disagree": 0}, "on_each_pair's_order": {"agree": 1, "disagree": 0}, "mean_difference": 1.3, "mean_absolute_difference_as_percent_of_the_mean_size": 82.8, "mean_absolute_difference_in_changes_between_members_as_percent_of_their_mean_size": 89.7}, "ωB97M-V on a cluster against r²SCAN+rVV10": {"on_each_member's_sign": {"agree": 2, "disagree": 0}, "on_each_pair's_order": {"agree": 1, "disagree": 0}, "mean_difference": 0.015, "mean_absolute_difference_as_percent_of_the_mean_size": 1.0, "mean_absolute_difference_in_changes_between_members_as_percent_of_their_mean_size": 5.2}}}, {"quantity": "the reaction energy, in eV", "methods_and_checks": ["Plane-wave PAW DFT on slabs in VASP 6.6.1, with no zero-point terms. A learned potential proposed the structures, r²SCAN+rVV10 converged them, and any other method is a single point on those. This sort of step missed our check against measurements. Against 4 measured apparent activation energies, of silanes with silica's OH and of water with Al–CH₃, with zero-point terms added, r²SCAN+rVV10 was off by 0.27 eV on average (31% of their mean size), and too low in 2. On the same structures the error was 0.26 eV (30%) in HSE06-D3(BJ), 0.28 eV (33%) in rev-vdW-DF2, 0.48 eV (56%) in RPBE. Of 5 differences over 0.3 eV between those cases, r²SCAN+rVV10 had the right sign in 3, and was off by 0.45 eV (55%) on average. One reference was measured in supercritical CO₂, and one is our slope through two measured rates. No barrier of a metal precursor, or on a nitride, was checked. As a rough test of energies, one molecule's ligand exchanges in r²SCAN+rVV10 released this share of a whole cycle's measured heat, which includes the film's condensation: 72% for Al₂O₃. These checks, and any counts of repeated searches, are from calculations in our DFT code, another code. On our DFT code's structures for 81 cases, VASP's barriers and energies differed from that code's by a mean 0.016 eV in r²SCAN+rVV10 (1.4% of their mean size), by 0.009 eV or less in HSE06-D3(BJ) and RPBE (under 1%), and by 0.031 eV in rev-vdW-DF2 (3%). In the 38 quickest of 64 cases that were repeated whole, r²SCAN+rVV10's values differed by a median 0.013 eV (1%). But three of those searches ended with another path or site, and had values up to fourfold, or 1.5 eV, apart. RPBE has no dispersion term, so can put a state that dispersion binds, as it does a large adsorbed molecule, far too high. The methods' agreement is therefore also counted without it. A value “on a cluster” is a hybrid's on the slab, corrected to the named method on a cluster that is cut from it, and so isn't independent of that hybrid's."], "members": [{"member": "Cl", "note": "Its own record lists a doubt.", "r²SCAN+rVV10": -0.49, "CCSD(T) on a cluster": -0.66, "HSE06-D3(BJ)": -0.56, "rev-vdW-DF2": -0.43, "RPBE": -0.09, "ωB97M-V on a cluster": -0.61}, {"member": "OMe", "r²SCAN+rVV10": -0.83, "HSE06-D3(BJ)": -0.94, "rev-vdW-DF2": -0.78, "RPBE": -0.24}], "agreement": {"margin": 0.03, "all methods but CCSD(T) on a cluster and RPBE and ωB97M-V on a cluster": {"on_each_member's_sign": {"agree": 2, "disagree": 0}, "on_each_pair's_order": {"agree": 1, "disagree": 0}}, "all methods": {"on_each_member's_sign": {"agree": 2, "disagree": 0}, "on_each_pair's_order": {"agree": 1, "disagree": 0}}, "HSE06-D3(BJ) against r²SCAN+rVV10": {"on_each_member's_sign": {"agree": 2, "disagree": 0}, "on_each_pair's_order": {"agree": 1, "disagree": 0}, "mean_difference": -0.09, "mean_absolute_difference_as_percent_of_the_mean_size": 13.6, "mean_absolute_difference_in_changes_between_members_as_percent_of_their_mean_size": 11.8}, "rev-vdW-DF2 against r²SCAN+rVV10": {"on_each_member's_sign": {"agree": 2, "disagree": 0}, "on_each_pair's_order": {"agree": 1, "disagree": 0}, "mean_difference": 0.055, "mean_absolute_difference_as_percent_of_the_mean_size": 8.3, "mean_absolute_difference_in_changes_between_members_as_percent_of_their_mean_size": 2.9}, "RPBE against r²SCAN+rVV10": {"on_each_member's_sign": {"agree": 2, "disagree": 0}, "on_each_pair's_order": {"agree": 1, "disagree": 0}, "mean_difference": 0.495, "mean_absolute_difference_as_percent_of_the_mean_size": 75.0, "mean_absolute_difference_in_changes_between_members_as_percent_of_their_mean_size": 55.9}}}]}